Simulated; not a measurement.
{"formula": "TmFeO3", "space_group": "P6_3cm", "property": "infrared spectrum", "method": {"name": "r²SCAN+U (U = 2.5 eV on Fe), from the harmonic vibrations at Γ and the Born charges, with those charges from Berry phases, and with the electronic permittivity in PBEsol+U (U = 3.5 eV on Fe)", "program": "our DFT code", "known_error": "In our tests of r²SCAN on 200 measured infrared and Raman lines of 41 crystals, half of the frequencies were within 1.6% and nine in ten within 7%, soft ones worst, but no intensity was compared with a measurement; none of those tests used our PAW files with 4f in the core or was on a magnet."}, "notes": ["By symmetry, the optical modes are 15E2, seen in Raman spectra alone; 9A1 + 14E1, seen in both Raman and infrared spectra; and 5A2 + 5B1 + 10B2, seen in neither.", "Only a few kinds of bond are examined in naming a mode's motion, so it may also stretch others.", "The magnetic order has less symmetry than the atoms, and the modes are averaged over its domains, so any splitting that it causes is left out.", "The lines are at their harmonic, transverse frequencies. Stability away from Γ wasn't calculated. Intensities are areas, averaged over directions and for a mole of the formula as it's written. A relative one has the largest as 100, and is null where symmetry forbids the line. Brackets give the direction of the field that is absorbed. Only the main shares of the kinetic energy are given.", "The remaining notes are on the crystal's structure and ground state.", "Tm is calculated as trivalent, with its 4f electrons held in the core, so their moment and levels are left out. Its PAW file is pslibrary's, regenerated with an added f projector that was set by agreement with VASP.", "Tm's empty 4f level may really lie below the conduction band, and narrow the gap.", "In our tests on oxides, the gap in r²SCAN with a U missed measured ones by 0.5 eV on average, and was about as often too wide as too narrow.", "r²SCAN+U can choose the wrong magnetic order, or give one to a crystal that really has none."], "caution": "Some of these results are doubtful; see the notes after them.", "structure": {"cell": {"a": 5.985, "c": 11.676}, "sites": [["Tm", "2a", 0, 0, 0], ["Tm", "4b", "1/3", "2/3", 0.0437], ["Fe", "6c", 0.3339, 0, 0.2756], ["O", "2a", 0, 0, 0.2999], ["O", "4b", "1/3", "2/3", 0.2552], ["O", "6c", 0.3049, 0, 0.1101], ["O", "6c", 0.3615, 0, 0.4398]], "relaxed_in": "r²SCAN+U (U = 2.5 eV on Fe)", "starting_structure": "a calculated one from the Materials Project"}, "values": {"infrared_active_lines": 23, "strongest_line_cm-1": 321, "its_intensity_km_per_mol": 1753, "total_intensity_km_per_mol": 4172, "highest_polar_longitudinal_frequency_cm-1": 687, "lines": [{"frequency_cm-1": 74, "symmetry": "E2", "relative_intensity": null, "raman_active": true, "kinetic_energy": "Tm 90%"}, {"frequency_cm-1": 88, "symmetry": "B1", "relative_intensity": null, "raman_active": false, "kinetic_energy": "Tm 94%"}, {"frequency_cm-1": 91, "symmetry": "A2", "relative_intensity": null, "raman_active": false, "kinetic_energy": "Tm 94%"}, {"frequency_cm-1": 107, "symmetry": "B2", "relative_intensity": null, "raman_active": false, "kinetic_energy": "Tm 94%"}, {"frequency_cm-1": 118, "symmetry": "A1 (∥ c)", "relative_intensity": 0, "raman_active": true, "kinetic_energy": "Tm 97%"}, {"frequency_cm-1": 118, "symmetry": "E2", "relative_intensity": null, "raman_active": true, "kinetic_energy": "Fe 83%"}, {"frequency_cm-1": 131, "symmetry": "E1 (⊥ c)", "relative_intensity": 0, "raman_active": true, "kinetic_energy": "Fe 61%, Tm 30%"}, {"frequency_cm-1": 149, "symmetry": "B2", "relative_intensity": null, "raman_active": false, "kinetic_energy": "Tm 95%"}, {"frequency_cm-1": 157, "symmetry": "E2", "relative_intensity": null, "raman_active": true, "kinetic_energy": "Tm 87%"}, {"frequency_cm-1": 160, "symmetry": "E1 (⊥ c)", "relative_intensity": 0, "raman_active": true, "kinetic_energy": "Tm 86%"}, {"frequency_cm-1": 171, "symmetry": "E1 (⊥ c)", "relative_intensity": 0, "raman_active": true, "kinetic_energy": "Tm 93%"}, {"frequency_cm-1": 172, "symmetry": "E2", "relative_intensity": null, "raman_active": true, "kinetic_energy": "Tm 91%"}, {"frequency_cm-1": 207, "symmetry": "B2", "relative_intensity": null, "raman_active": false, "kinetic_energy": "Fe 63%, O 37%"}, {"frequency_cm-1": 220, "symmetry": "A1 (∥ c)", "relative_intensity": 16, "raman_active": true, "kinetic_energy": "O 50%, Tm 32%, Fe 18%"}, {"frequency_cm-1": 222, "symmetry": "E2", "relative_intensity": null, "raman_active": true, "kinetic_energy": "Fe 85%"}, {"frequency_cm-1": 222, "symmetry": "E1 (⊥ c)", "relative_intensity": 0, "raman_active": true, "kinetic_energy": "Fe 87%"}, {"frequency_cm-1": 251, "symmetry": "B1", "relative_intensity": null, "raman_active": false, "kinetic_energy": "O 91%"}, {"frequency_cm-1": 274, "symmetry": "E1 (⊥ c)", "relative_intensity": 0, "raman_active": true, "kinetic_energy": "Fe 71%, O 17%"}, {"frequency_cm-1": 274, "symmetry": "E2", "relative_intensity": null, "raman_active": true, "kinetic_energy": "Fe 72%, O 17%"}, {"frequency_cm-1": 279, "symmetry": "A2", "relative_intensity": null, "raman_active": false, "kinetic_energy": "Fe 73%, O 22%"}, {"frequency_cm-1": 279, "symmetry": "A1 (∥ c)", "relative_intensity": 0, "raman_active": true, "kinetic_energy": "Fe 66%, O 34%"}, {"frequency_cm-1": 280, "symmetry": "B2", "relative_intensity": null, "raman_active": false, "kinetic_energy": "Fe 73%, O 22%"}, {"frequency_cm-1": 289, "symmetry": "B1", "relative_intensity": null, "raman_active": false, "kinetic_energy": "Fe 93%"}, {"frequency_cm-1": 296, "symmetry": "A1 (∥ c)", "relative_intensity": 3, "raman_active": true, "kinetic_energy": "O 62%, Fe 33%"}, {"frequency_cm-1": 299, "symmetry": "A2", "relative_intensity": null, "raman_active": false, "kinetic_energy": "O 95%"}, {"frequency_cm-1": 321, "symmetry": "E1 (⊥ c)", "relative_intensity": 100, "raman_active": true, "kinetic_energy": "O 86%"}, {"frequency_cm-1": 329, "symmetry": "B2", "relative_intensity": null, "raman_active": false, "kinetic_energy": "O 89%"}, {"frequency_cm-1": 330, "symmetry": "E2", "relative_intensity": null, "raman_active": true, "kinetic_energy": "O 91%"}, {"frequency_cm-1": 333, "symmetry": "E1 (⊥ c)", "relative_intensity": 4, "raman_active": true, "kinetic_energy": "O 90%", "motion": "stretches Fe–O"}, {"frequency_cm-1": 336, "symmetry": "E2", "relative_intensity": null, "raman_active": true, "kinetic_energy": "O 90%", "motion": "stretches Fe–O"}, {"frequency_cm-1": 375, "symmetry": "A2", "relative_intensity": null, "raman_active": false, "kinetic_energy": "O 82%, Fe 18%"}, {"frequency_cm-1": 380, "symmetry": "B2", "relative_intensity": null, "raman_active": false, "kinetic_energy": "O 85%"}, {"frequency_cm-1": 395, "symmetry": "E2", "relative_intensity": null, "raman_active": true, "kinetic_energy": "O 97%"}, {"frequency_cm-1": 397, "symmetry": "E1 (⊥ c)", "relative_intensity": 2, "raman_active": true, "kinetic_energy": "O 96%", "motion": "stretches Fe–O"}, {"frequency_cm-1": 401, "symmetry": "E2", "relative_intensity": null, "raman_active": true, "kinetic_energy": "O 97%", "motion": "stretches Fe–O"}, {"frequency_cm-1": 405, "symmetry": "A1 (∥ c)", "relative_intensity": 38, "raman_active": true, "kinetic_energy": "Fe 54%, O 44%"}, {"frequency_cm-1": 410, "symmetry": "E1 (⊥ c)", "relative_intensity": 0, "raman_active": true, "kinetic_energy": "O 98%"}, {"frequency_cm-1": 410, "symmetry": "E2", "relative_intensity": null, "raman_active": true, "kinetic_energy": "O 90%", "motion": "stretches Fe–O"}, {"frequency_cm-1": 422, "symmetry": "B1", "relative_intensity": null, "raman_active": false, "kinetic_energy": "O 100%"}, {"frequency_cm-1": 424, "symmetry": "E1 (⊥ c)", "relative_intensity": 10, "raman_active": true, "kinetic_energy": "O 98%"}, {"frequency_cm-1": 443, "symmetry": "A1 (∥ c)", "relative_intensity": 13, "raman_active": true, "kinetic_energy": "O 96%"}, {"frequency_cm-1": 455, "symmetry": "B2", "relative_intensity": null, "raman_active": false, "kinetic_energy": "O 84%, Fe 15%"}, {"frequency_cm-1": 457, "symmetry": "E1 (⊥ c)", "relative_intensity": 19, "raman_active": true, "kinetic_energy": "O 90%", "motion": "stretches Fe–O"}, {"frequency_cm-1": 467, "symmetry": "A1 (∥ c)", "relative_intensity": 13, "raman_active": true, "kinetic_energy": "O 98%"}, {"frequency_cm-1": 472, "symmetry": "E2", "relative_intensity": null, "raman_active": true, "kinetic_energy": "O 95%", "motion": "stretches Fe–O"}, {"frequency_cm-1": 498, "symmetry": "E2", "relative_intensity": null, "raman_active": true, "kinetic_energy": "O 98%", "motion": "stretches Fe–O"}, {"frequency_cm-1": 500, "symmetry": "E1 (⊥ c)", "relative_intensity": 0, "raman_active": true, "kinetic_energy": "O 99%", "motion": "stretches Fe–O"}, {"frequency_cm-1": 522, "symmetry": "B1", "relative_intensity": null, "raman_active": false, "kinetic_energy": "O 98%"}, {"frequency_cm-1": 535, "symmetry": "B2", "relative_intensity": null, "raman_active": false, "kinetic_energy": "O 99%"}, {"frequency_cm-1": 535, "symmetry": "A2", "relative_intensity": null, "raman_active": false, "kinetic_energy": "O 100%"}, {"frequency_cm-1": 556, "symmetry": "E1 (⊥ c)", "relative_intensity": 0, "raman_active": true, "kinetic_energy": "O 87%", "motion": "stretches Fe–O"}, {"frequency_cm-1": 557, "symmetry": "E2", "relative_intensity": null, "raman_active": true, "kinetic_energy": "O 88%", "motion": "stretches Fe–O"}, {"frequency_cm-1": 559, "symmetry": "A1 (∥ c)", "relative_intensity": 21, "raman_active": true, "kinetic_energy": "O 96%"}, {"frequency_cm-1": 614, "symmetry": "E2", "relative_intensity": null, "raman_active": true, "kinetic_energy": "O 100%", "motion": "stretches Fe–O"}, {"frequency_cm-1": 615, "symmetry": "E1 (⊥ c)", "relative_intensity": 0, "raman_active": true, "kinetic_energy": "O 100%", "motion": "stretches Fe–O"}, {"frequency_cm-1": 654, "symmetry": "B2", "relative_intensity": null, "raman_active": false, "kinetic_energy": "O 96%", "motion": "stretches Fe–O"}, {"frequency_cm-1": 655, "symmetry": "A1 (∥ c)", "relative_intensity": 0, "raman_active": true, "kinetic_energy": "O 100%", "motion": "stretches Fe–O"}, {"frequency_cm-1": 718, "symmetry": "B2", "relative_intensity": null, "raman_active": false, "kinetic_energy": "O 80%, Fe 20%", "motion": "stretches Fe–O"}]}, "ground_state": {"method": "r²SCAN+U", "program": "our DFT code", "energy_above_hull_meV_per_atom": 5, "magnetic_order_without_4f_moments": "antiferromagnetic", "kind_of_order_is_decided_in_this_method": false}, "notes_on_the_results": {"notes": ["HSE06 gave no electronic permittivity. One of its runs stopped before its end. So PBEsol stood in for HSE06, with a U of 3.5 eV on Fe. In our tests PBEsol+U's value was 8 to 34% above HSE06's in seven magnets, and 81% in one with a narrow gap, so it doesn't compare well with another crystal's in HSE06.", "The Born charges, as means over directions and each element's atoms, are 3.83 for Tm, 3.38 for Fe and −2.41 for O. A line's dipole needn't follow from the mean Born charges, since their principal values run from −3.26 to −1.63 for O.", "The remaining notes are on the crystal's structure and ground state.", "The crystal lies 5 meV per atom above another structure of this formula, a measured one (COD 2107088) in space group Pnma.", "The magnetic order is undecided, since the lowest states are too close to rank with confidence.", "In rougher runs, whose k-points may differ, another magnetic order lies only 0.1 meV per Fe above the one that is given, and has a gap in r²SCAN+U that is about 0.4 eV narrower.", "A non-collinear magnetic order, of which none was calculated, is likely to be lower.", "In its magnetic order, a distortion shifts atoms by up to 0.02 Å, which is averaged out in the structure that is given."]}, "run_times": {"this_property": ["Our DFT code, r²SCAN+U finite-difference Γ-point phonons with their ground state (60 atoms, 24 k-points, spin-polarised): 4.5 h on 16 vCPUs (Intel Xeon).", "Our DFT code, r²SCAN+U single point with Berry-phase polarisation, 51 runs (60 atoms, 45 k-points, spin-polarised): 32 s to 6.1 min each on 16 vCPUs, summing to 2.8 h.", "Our DFT code, HSE06 single point (60 atoms, 12 k-points, spin-polarised): 2.2 h on 16 vCPUs (Intel Xeon).", "Our DFT code, HSE06 DFPT permittivity and Born charges with their ground state, unfinished (60 atoms, 12 k-points, spin-polarised): 10 h on 32 vCPUs (Intel Xeon).", "Our DFT code, PBEsol+U single point, 2 runs (60 atoms, spin-polarised): 69 s (16 k-points) and 2.5 min (60 k-points) on 16 vCPUs (Intel Xeon).", "Our DFT code, PBEsol+U single point with band energies, 3 runs (60 atoms, 60 k-points, spin-polarised): from 5.9 min (bands at 26 k-points) to 11 min (bands at 42 k-points) on 16 vCPUs (Intel Xeon), summing to 26 min.", "Our DFT code, PBEsol+U DFPT permittivity and Born charges with their ground state (60 atoms, 32 k-points, 32-point k-mesh for the field's response in a reduced basis, spin-polarised): 28 min on 32 vCPUs (Intel Xeon).", "Together these used 495 vCPU-hours."]}}